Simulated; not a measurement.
{"formula": "La8In2Ga", "space_group": "Immm", "property": "Bader charges", "method": {"name": "r²SCAN, with Bader's analysis of the density", "program": "our DFT code", "known_error": "In our tests on over 100 crystals, our DFT code's and VASP's mean charges of an element differed by 0.01 e in the median, and by about 0.3 e at most, in perchlorates, where our DFT code's match a calculation with all the electrons."}, "notes": ["Sites are numbered by element in the order of the structure's list, and are given only where an element's atoms differ by 0.05 e or more.", "A Bader charge is not an oxidation state: in a salt it's usually smaller, and in an alloy it also counts how the atoms share the space.", "Our own script averages the atoms' charges, and gives any maximum of the density on a bond between two like atoms of a non-metal or metalloid to those atoms.", "Electrons between the atoms, as in an electride, count as an atom's unless the density has a maximum there."], "caution": "The crystal's structure or ground state is in some doubt; see the notes after the results.", "values": {"mean_charges_e": {"La": 0.67, "In": -1.76, "Ga": -1.86}, "charges_of_unlike_sites_e": {"La1": 0.77, "La2": 0.53, "La3": 0.7}, "mean_basin_volumes_Å3": {"La": 30.6, "In": 39.6, "Ga": 35.5}}, "structure": {"cell": {"a": 5.53, "b": 7.444, "c": 17.477}, "sites": [["La", "4g", 0, 0.2519, 0], ["La", "4i", 0, 0, 0.2012], ["La", "8l", 0, 0.2343, 0.3623], ["In", "4j", 0.5, 0, 0.3147], ["Ga", "2b", 0, 0.5, 0.5]], "relaxed_in": "r²SCAN", "starting_structure": "a calculated one from the Alexandria database"}, "ground_state": {"method": "r²SCAN", "program": "our DFT code", "energy_above_hull_meV_per_atom": 59, "magnetic_order": "antiferromagnetic", "kind_of_order_is_decided_in_this_method": false}, "notes_on_the_results": {"notes": ["The remaining notes are on the crystal's structure and ground state.", "The magnetic order is undecided, since the lowest states are too close to rank with confidence. DFT often gives a metal weak moments that the real one lacks, so this one's may not be real."]}, "run_times": {"this_property": ["Our DFT code, r²SCAN single point with Bader charges, 2 runs (22 atoms, 144 k-points, spin-polarised): 5.5 to 5.8 min each on 16 vCPUs (AMD EPYC)."]}}